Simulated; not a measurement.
{"fragment": "SiHI2", "formula": "SiHI2", "covered_by": "Si*, 20 in the cell, or 12.6 a nm²", "face": "MnP-type RhSi(011)", "about": "Part of a network of reactions for the thermal atomic layer deposition of RhSi on itself. The slab was cut from the crystal at rev-vdW-DF2's lattice (a = 5.570, b = 3.107, c = 6.393 Å), and is 7.0 Å thick, with its lowest 50% of atoms held and Si outermost. In rev-vdW-DF2 it had the lowest surface energy of 38 endings of 9 low-index faces that aren't polar, each in its smallest cell, at chemical potentials midway between those of the film's equilibria with its two neighbouring solids. In rev-vdW-DF2's tests of this slab with Cl, CO and an adatom, a finer k-mesh than the energies' moved an energy of adsorption by up to 0.02 eV (1.2%), and more held layers by 0.05 eV (3.8%), where the percentages are of those energies' mean size. The film is taken to be this form of the crystal, though it may grow in another, or be amorphous.", "method": "Plane-wave PAW DFT in our DFT code. rev-vdW-DF2 made the structures and vibrations, from starts that learned potentials proposed, and r²SCAN+rVV10, optB88-vdW and RPBE are single points on those structures. optB88-vdW is close kin to rev-vdW-DF2, so their agreement shows little. RPBE has no dispersion, so it binds large fragments too weakly, to the slab and to each other. A star marks what is adsorbed. Energies are electronic, with no zero-point energy unless they say so. PET-MAD ran with D3 dispersion. The slab is Rh48Si48, with its lowest 48 atoms held, in a cell of 1.58 nm² by 25 Å, with a dipole correction. Its k-mesh is 2×2 shifted for structures and 2×2 shifted for energies, which are extrapolated from a Gaussian smearing of 0.2 eV. Each energy had a search for lower electronic states. rev-vdW-DF2's also tested for a magnet, and the other methods have spin only where it found one. In a bond or a structure the slab's atoms are marked (s) and the layer's (l), and z is from the slab's highest atom under the layer alone. Atoms count as bonded within 1.22 times the sum of their covalent radii plus 0.1 Å, and hollows of different stacking aren't told apart. Wavenumbers are with the slab held still, so by the reduced mass the stretch of a bond to one of its atoms is too low, by up to about half where that atom is much the lighter. The layer is held still too, so the stretch of a heavy atom's bond to one of its light atoms can be several times too low. The layer serves as the surface. Its atoms stay near their places in the lowest arrangement found in which all touch the slab, and none of the slab's moves by over about 1.8 Å. Each energy is taken against that layer alone. Whatever the equation names is added to the whole layer. Whether such a layer would form, or last at a process's temperature, isn't tested here.", "the_layer_alone_in_rev-vdW-DF2": {"copies_by_their_bonds": {"Si to 2 Rh and 1 Si": 8, "Si to 1 Rh and 1 Si": 7, "Si to 1 Si": 3, "Si to 2 Rh": 1, "Si to 1 Rh and 2 Si": 1}, "contacts_of_bonding_length_between_copies": {"Si–Si": 27}}, "known_errors": ["Against 9 binding energies of H, O and small molecules on Ru, Rh and Ir, derived from measurements, the mean absolute error was 0.33 eV (29% of the mean size) in rev-vdW-DF2, 0.49 (43%) in r²SCAN+rVV10, 0.33 (29%) in optB88-vdW and 0.29 (25%) in RPBE. In rev-vdW-DF2, all of them were too strong. RPBE's error is mostly that of NH₃ and two alkanes, which it binds too weakly or not at all. In rev-vdW-DF2, 7 differences between them of over 0.2 eV (0.61 on average) were 25% off, and 100% had the right sign. So rev-vdW-DF2 missed our pass mark (0.2 eV and 25%, with differences under 50% off and 85% right in sign). Trends between faces are barely tested. No measured case had a halogen, a precursor or a large ligand, or was on Mo or a compound.", "That check is of clean faces. Among spectators only two values were checked, water's binding among O on Ru and CO's barrier to burning among O on Rh (with 0.44 of a layer, against the measured 0.5), and the mean absolute error was 0.18 eV (20% of the mean size) in rev-vdW-DF2, 0.33 (37%) in r²SCAN+rVV10, 0.18 (21%) in optB88-vdW and 0.27 (30%) in RPBE. These are too few for a pass.", "A lower arrangement may exist. A fragment that is no step's reactant has seldom had such a start.", "Of 161 random states and tops on covered faces, a search twice as long from another seed found one lower by over 0.1 eV for 29 (18%), by 1.12 eV at most, and only a higher one for 25. It found one for 1 of the 2 that had none.", "In 14 random cases with no spin in the narrower cells, VASP's r²SCAN+rVV10 gave the saddles' heights over their two ends within 0.008 eV of this program's on average (1.0% of their mean size), and 0.04 eV at worst."], "search": "The learned potential PET-MAD relaxed 112 starts, and then 64 changes to the lowest. Another learned potential relaxed the lowest again, with more starts. DFT relaxed 4 of the proposed structures.", "reaction": "2 HI(g) + SiH4(g) → SiHI2* + 2.5 H2(g)", "its_energy_eV": {"covered": {"rev-vdW-DF2": -2.43, "r²SCAN+rVV10": -2.57, "optB88-vdW": -2.55, "RPBE": -1.45, "range": "1.12 eV, 50% of their mean size (0.14 eV without RPBE)", "signs": "agree"}, "clean": {"rev-vdW-DF2": -3.23, "r²SCAN+rVV10": -3.42, "optB88-vdW": -3.19, "RPBE": -2.04}}, "rise_from_the_clean_face_eV": {"rev-vdW-DF2": 0.8, "r²SCAN+rVV10": 0.86, "optB88-vdW": 0.64, "RPBE": 0.59, "range": "0.27 eV, 37% of their mean size (0.22 eV without RPBE)", "signs": "agree"}, "in_rev-vdW-DF2": {"bonded": "Si to 1 Si", "bonded_on_the_clean_face": "Si to 2 Rh; H to 1 Rh; I to 1 Si", "bonds_to_the_slab_Å": {"Si2–Si(l)": [2.35]}, "own_bonds_Å": {"I1–Si2": 2.48, "Si2–H3": 1.49, "Si2–I4": 2.48}, "bader_charge_e": -0.15, "bader_charges_e": {"I1": -0.49, "Si2": 1.42, "H3": -0.61, "I4": -0.48}, "work_function_eV": {"the_layer_alone": 4.66, "with_it": 4.73}, "wavenumbers_cm-1": "13 24 26 46 51 90 228 346 354 636 668 2129", "structure_Å": "I1 0.00 0.00 4.55; Si2 2.30 -0.65 3.89; H3 2.66 -1.81 4.76; I4 3.91 1.14 4.49; Si(l) 2.30 -1.26 1.62"}, "doubts": ["Some of these results are doubtful; see the notes after them."], "notes_on_the_results": {"doubts": ["In rev-vdW-DF2 3 of 5 starts of SiHI2* on the clean face didn't stay as they were. The lowest of those became SiHI* + I*, 0.43 eV below the given state, which may be short-lived."]}, "run_times": ["a search for a fragment's layers with the learned potential PET-MAD (132 atoms): 6,828 s on 16 vCPUs (AMD EPYC).", "anneals by molecular dynamics, and relaxations with a learned potential, and not DFT (116 atoms): 104 s on one shared H100.", "relaxations with a learned potential, and not DFT, 2 runs (116 to 120 atoms): 1 to 8 s each on one shared H100.", "rev-vdW-DF2 relaxation of a slab in our DFT code, 8 runs (116 to 120 atoms): 104 to 282 s each on 16 vCPUs (AMD EPYC, Intel Xeon).", "rev-vdW-DF2 single point on a slab in our DFT code, with a search for lower electronic states, 4 runs (116 to 120 atoms): 42 to 679 s each on 16 vCPUs (AMD EPYC, Intel Xeon).", "a search for a fragment's poses with the learned potential PET-MAD (120 atoms): 500 s on 16 vCPUs (AMD EPYC).", "r²SCAN+rVV10 single point on a slab in our DFT code, with a search for lower electronic states, 2 runs (116 to 120 atoms): 188 to 243 s each on 16 vCPUs (AMD EPYC).", "optB88-vdW single point on a slab in our DFT code, with a search for lower electronic states, 2 runs (116 to 120 atoms): 43 to 49 s each on 16 vCPUs (AMD EPYC).", "RPBE single point on a slab in our DFT code, with a search for lower electronic states, 2 runs (116 to 120 atoms): 32 to 36 s each on 16 vCPUs (AMD EPYC).", "rev-vdW-DF2 force constants of an adsorbate by finite differences in our DFT code (120 atoms): 779 s on 16 vCPUs (Intel Xeon)."]}